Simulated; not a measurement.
{"formula": "BaMgH4", "space_group": "Cmcm", "property": "surface energy and band edges", "of": {"face": "(0 0 1)", "termination": "half a plane of H, with BaMgH at 1.42 Å beneath it as cut"}, "method": {"name": "r²SCAN on a slab, with HSE06 for the band edges that are marked so", "program": "dft", "known_error": "In our tests on ten faces, ionisation energies were on average 0.4 eV off in HSE06 and 0.8 in r²SCAN, and up to 1.1 and 1.7 too low (MgO), and seven faces' affinities 0.3 and 0.4 eV off on average, and up to 0.9 and 1.2; the surface energy is untested."}, "notes": ["The band edges are the crystal's own, and leave out the face's states in the gap.", "The cut leaves half of one plane on each side, and a face that ends in a whole plane can have very different values.", "The slab is bare and stoichiometric. A learned potential (PET-OMat) chose its cut and starting positions, from which r²SCAN relaxed it, with its middle held. A reconstruction may have been missed.", "The remaining notes are on the crystal's structure and ground state.", "The gap in r²SCAN is typically 20 to 30% too narrow, by our tests."], "caution": "Some of these results are doubtful; see the notes after them.", "structure": {"cell": {"a": 4.17, "b": 13.681, "c": 5.68}, "sites": [["Ba", "4c", 0, 0.3629, 0.25], ["Mg", "4c", 0, 0.0961, 0.25], ["H", "4a", 0, 0, 0], ["H", "4c", 0, 0.5836, 0.25], ["H", "8f", 0, 0.1891, 0.0083]], "relaxed_in": "r²SCAN", "starting_structure": "a calculated one from the Materials Project", "slab": {"atoms": 72, "thickness_A": 17.0, "surface_cell": {"a": 4.17, "b": 13.68, "gamma": 90.0}}}, "values": {"surface_energy_J_per_m2": 0.51, "ionisation_energy_eV": 4.59, "electron_affinity_eV": 1.77, "ionisation_energy_hse06_eV": 4.9, "electron_affinity_hse06_eV": 1.62, "gap_at_face_eV": 2.7, "empty_surface_states_below_conduction_bottom_eV": 0.12, "tensile_surface_stress_averaged_over_directions_N_per_m": 0.1, "outer_atoms_move_out_from_slab_middle_A": {"H": {"least": -0.44, "greatest": 0.07}}}, "ground_state": {"method": "r²SCAN", "program": "dft", "energy_above_hull_meV_per_atom": 5, "magnetic_order": "none"}, "notes_on_the_results": {"notes": ["Relaxing forms new Mg–H bonds of 1.93 Å in place of severed ones.", "It moves H atoms by up to 2.2 Å, so the values are of a face that has rearranged, and may no longer end as it was cut.", "The cut breaks 17.5 Ba–H (2.65 to 2.93 Å) and 7.0 Mg–H (1.87 to 1.94 Å) bonds per nm², besides 7.0 Ba–H (3.14 Å) contacts, for the two new faces together."]}, "run_times": {"this_property": ["The learned potential PET-OMat, first guess at the structure, which DFT may not use (12 atoms): 8 s on 4 vCPUs (AMD EPYC).", "The learned potential PET-OMat, screening and relaxations of candidate slabs, 3 runs (at most 128 atoms): from 66 s (1 face) to 9.6 min (15 faces) on 16 vCPUs (AMD EPYC), summing to 12 min.", "r²SCAN relaxation in a fixed cell, 6 runs (cell with vacuum): from 7 s (36 atoms, 12 k-points, 3 steps) to 31 s (72 atoms, 8 k-points, 6 steps) on 16 vCPUs (AMD EPYC), summing to 1.9 min.", "r²SCAN single point, 8 runs: from 7 s (12 atoms, 80 k-points) to 23 s (36 atoms, 20 k-points, cell with vacuum) on 4 vCPUs (AMD EPYC), summing to 1.9 min.", "r²SCAN single point, 4 runs (cell with vacuum): from 15 s (60 atoms, 8 k-points) to 31 s (96 atoms, 8 k-points) on 16 vCPUs (AMD EPYC), summing to 86 s.", "r²SCAN single point with band energies, 3 runs (cell with vacuum): from 20 s (36 atoms, 20 k-points, bands at 33 k-points) to 64 s (96 atoms, 8 k-points, bands at 18 k-points) on 16 vCPUs (AMD EPYC), summing to 2.0 min.", "r²SCAN single point with band energies, 2 runs (12 atoms, bands at 1 k-point): 7 s (72 k-points) and 7 s (48 k-points) on 4 vCPUs (AMD EPYC).", "HSE06 single point with band energies (12 atoms, 72 k-points, bands at 3 k-points): 13 s on 16 vCPUs (AMD EPYC).", "HSE06 single point, 3 runs (cell with vacuum): from 11 s (24 atoms, 9 k-points) to 42 s (60 atoms, 3 k-points) on 16 vCPUs (AMD EPYC), summing to 76 s.", "Together these used 5.3 vCPU-hours.", "These runs were for 3 cuts of its faces together."]}}